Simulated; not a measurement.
{"formula": "Ba3Ga2SnSi", "space_group": "Imm2", "property": "Bader charges", "method": {"name": "r²SCAN, with Bader's analysis of the density", "program": "our DFT code", "known_error": "In our tests on over 100 crystals, our DFT code's and VASP's mean charges of an element differed by 0.01 e in the median, and by about 0.3 e at most, in perchlorates, where our DFT code's match a calculation with all the electrons."}, "notes": ["Sites are numbered by element in the order of the structure's list, and are given only where an element's atoms differ by 0.05 e or more.", "A Bader charge is not an oxidation state: in a salt it's usually smaller, and in an alloy it also counts how the atoms share the space.", "Our own script averages the atoms' charges, and gives any maximum of the density on a bond between two like atoms of a non-metal or metalloid to those atoms.", "Electrons between the atoms, as in an electride, count as an atom's unless the density has a maximum there.", "The values leave out spin–orbit coupling."], "structure": {"cell": {"a": 4.429, "b": 5.159, "c": 20.131}, "sites": [["Ba", "2a", 0, 0, 0], ["Ba", "2a", 0, 0, 0.3642], ["Ba", "2b", 0, 0.5, 0.6756], ["Ga", "2b", 0, 0.5, 0.1134], ["Ga", "2b", 0, 0.5, 0.2354], ["Sn", "2a", 0, 0, 0.8126], ["Si", "2a", 0, 0, 0.5467]], "relaxed_in": "r²SCAN", "starting_structure": "a calculated one from the Open Quantum Materials Database"}, "values": {"mean_charges_e": {"Ba": 1.18, "Ga": -0.5, "Sn": -1.23, "Si": -1.31}, "charges_of_unlike_sites_e": {"Ba1": 1.17, "Ba2": 1.16, "Ba3": 1.22, "Ga1": -0.47, "Ga2": -0.54}, "mean_basin_volumes_Å3": {"Ba": 31.5, "Ga": 26.6, "Sn": 43.8, "Si": 38.6}}, "ground_state": {"method": "r²SCAN", "program": "our DFT code", "energy_above_hull_meV_per_atom": 23, "magnetic_order": "none"}, "run_times": {"this_property": ["Our DFT code, r²SCAN single point with Bader charges (7 atoms, 384 k-points): 43 s on 4 vCPUs (AMD EPYC)."]}}